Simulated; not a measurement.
{"formula": "SrPdSi3", "space_group": "I4mm", "property": "surface energy and work function", "of": {"face": "(0 0 1)", "terminations": ["half a plane of Sr, with Si at 1.07 Å beneath it as cut", "half a plane of Sr, with Pd at 1.42 Å beneath it as cut"]}, "method": {"name": "r²SCAN on a slab", "program": "dft", "known_error": "In our r²SCAN tests, work functions were 0.2 eV too low on average and up to 0.7 (37 faces of 16 crystals), and five elements' mean surface energies within 21% of measurement; compounds' are untested."}, "notes": ["The surface stress is rough: in our test on one face of a metal, it went from 0.8 to 1.9 N/m with the mesh and the thickness.", "The cut leaves half of one plane on each side, and a face that ends in a whole plane can have very different values.", "The cut breaks 32.4 Sr–Si (3.23 to 3.35 Å), 10.8 Sr–Pd (3.36 Å) and 5.4 Pd–Si (2.49 Å) bonds per nm², for the two new faces together.", "The slab's two sides differ, so its energy and stress are their means, and any pair of numbers is in the order of the terminations.", "The slab is bare and stoichiometric. A learned potential (PET-OMat) chose its cut and starting positions, from which r²SCAN relaxed it, with its middle held. A reconstruction may have been missed, and no other thickness was tried."], "values": {"mean_surface_energy_J_per_m2": 1.17, "work_function_eV": [2.46, 1.95], "mean_tensile_surface_stress_averaged_over_directions_N_per_m": 0.3, "outer_atoms_move_out_from_slab_middle_A": [{"Sr": -0.14}, {"Sr": -0.27}]}, "structure": {"cell": {"a": 4.303, "c": 10.038}, "sites": [["Sr", "2a", 0, 0, 0], ["Pd", "2a", 0, 0, 0.3585], ["Si", "2a", 0, 0, 0.607], ["Si", "4b", 0, 0.5, 0.244]], "relaxed_in": "r²SCAN", "starting_structure": "a calculated one from the Materials Cloud three-dimensional crystals database, as copied in the data set Massive Atomic Diversity", "slab": {"atoms": 30, "thickness_A": 15.1, "surface_cell": {"a": 6.09, "b": 6.09, "gamma": 90.0}}}, "ground_state": {"method": "r²SCAN", "program": "dft", "energy_above_hull_meV_per_atom": 8, "magnetic_order": "none"}, "notes_on_the_results": {"notes": ["Another cut of this face gives 1.15 J/m², as the mean of its two sides."]}, "run_times": {"this_property": ["The learned potential PET-OMat, first guess at the structure, which DFT may not use (5 atoms): 10 s on 4 vCPUs (AMD EPYC).", "The learned potential PET-OMat, screening and relaxations of candidate slabs, 3 runs (at most 112 atoms): from 24 s (1 face) to 2.0 min (12 faces) on 16 vCPUs, summing to 3.6 min.", "r²SCAN relaxation in a fixed cell, 5 runs (cell with vacuum): from 12 s (15 atoms, 81 k-points, 4 steps) to 2.5 min (40 atoms, 35 k-points, 5 steps) on 16 vCPUs (AMD EPYC), summing to 4.6 min.", "r²SCAN single point, 7 runs: from 25 s (10 atoms, 1,053 k-points) to 2.2 min (40 atoms, 70 k-points, cell with vacuum) on 16 vCPUs (AMD EPYC), summing to 6.8 min.", "r²SCAN single point, 3 runs: from 26 s (5 atoms, 13×13×13 k-mesh) to 90 s (5 atoms, 2,873 k-points) on 4 vCPUs (AMD EPYC), summing to 2.5 min.", "Together these used 4.2 vCPU-hours.", "These runs were for 5 cuts of its faces together."]}}